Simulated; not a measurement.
{"material": "amorphous B₂Ti₂O₇ on AlGaAs₂", "family": "amorphous insulators on silicon, germanium and other cubic channels", "design": {"channel": "AlGaAs2", "host": "B", "guest": "Ti", "share": 0.5, "nitrogen": 0}, "what": "one periodic stack of amorphous B₂Ti₂O₇ and AlGaAs₂(001), with two interfaces", "formula": "Al24Ga24Ti26As40B26O103", "method": "A stack is periodic, with two abrupt interfaces on AlGaAs₂(001), and has no native oxide, interlayer, hydrogen or fixed charge. Both of the channel's faces end in Al and Ga. The insulator has just enough extra anions to take the electrons of the faces' cut bonds. The channel is an unstrained, ordered cell of eight atoms, and not a random alloy. The insulator was melted and quenched between the faces by the learned potential PET-MAD, with every mass set to 25 u, under restraints that keep the channel whole, its back bonds free of anions, the anions apart and the film unpolarised. Then r²SCAN relaxed it for up to about eight steps at one k-point, with the channel's inner planes held, and lined up the two sides by the potentials at their atoms. The insulator's edges are medians over 6 cells of the glass alone, which PET-MAD quenched and r²SCAN relaxed. They are from PBE0 with 1/ε∞ of exact exchange, in one snapshot of PET-MAD's zero-point and 300 K vibrations. The channel's edges are HSE06's at r²SCAN's lattice, with the valence edge raised as spin–orbit coupling raises r²SCAN's. The code is our DFT code, but for the channel's lattice and spin–orbit shift and the glass's ε∞, which are VASP's.", "check_against_measurements": {"summary": "This method failed its check, against internal photoemission from one group on 12 channels and photoemission from seven groups on silicon. Between channels, a change in the insulator's conduction edge over the channel's valence edge was 0.68 eV off (root mean square), where 0.5 was allowed and predicting no change gives 0.70. A change of insulator was 0.69 eV off for electrons, against 0.64, and 0.87 for holes, against 0.92. Without silica, both were about twice as far off as predicting no change. Against internal photoemission, the conduction edges of insulators other than silica lay 0.5 eV too low on silicon, on average, and 0.5 eV too high on germanium. Barriers for holes were 0.7 eV too high on average, and Al₂O₃'s and HfO₂'s on silicon 0.9 to 2.3 eV too high. Nine of the alloy channels weren't compared, SiGe among them. The channel's gap, which the barrier for electrons subtracts, is unchecked, as are the density, the permittivity and the bonds.", "properties": {}}, "caveats": ["The potential feels no long-range field, and it sets where the ions near the interface end up, and so the interface's dipole. Melting eight pairs again in r²SCAN moved their mean barriers by up to 0.7 eV, and the standard errors leave that out.", "A stack has a gap if r²SCAN gives it over 0.3 eV at its one k-point. The others are averaged in, and the mean is unsound if they are the majority.", "By our own rule, a cell is partly crystallised if its cations' strongest Bragg peak is over half a perfect crystal's. Glassy ones have 0.15 to 0.4 of it, and some lie between.", "The hybrid's gaps of these glasses can miss those of real films by about 2 eV either way. Silica's is 9.9 eV against a measured 8.9 (Afanas'ev and Stesmans, 2000)."], "this_stack": {"electron_barrier_ev": 0.523, "hole_barrier_ev": 3.913, "r2scan_gap_at_one_k_point_ev": 0.801}, "mean_of_all_stacks": {"electron_barrier_ev": 0.359, "hole_barrier_ev": 4.077, "percent_with_a_gap": 90.0}, "partly_crystallised": false, "strongest_bragg_peak_of_the_cations": 0.193, "mean_atom_of_the_channel_faces": {"bonds_to_insulator_anions": 2.062, "bonds_to_insulator_cations": 0.188, "bonds_along_the_face": 0.0, "share_with_under_four_bonds": 0.0}, "largest_force_left_ev_angstrom": 0.159, "quench_ps": 14.7, "structure_from_learned_potential": {"lattice_angstrom": [[11.347, 0.0, 0.0], [0.0, 11.347, 0.0], [0.0, 0.0, 31.575]], "sites_fractional": [["Al", 0.9772, 0.9661, 0.4551], ["Ga", 0.2889, 0.2653, 0.4518], ["Al", 0.0286, 0.5267, 0.4479], ["Ga", 0.262, 0.747, 0.436], ["Al", 0.4596, 0.9534, 0.4513], ["Ga", 0.7506, 0.2321, 0.439], ["Al", 0.522, 0.4796, 0.459], ["Ga", 0.7627, 0.774, 0.4423], ["As", 0.137, 0.3748, 0.4078], ["As", 0.3818, 0.1186, 0.406], ["As", 0.1175, 0.8757, 0.4032], ["As", 0.3878, 0.6028, 0.4036], ["As", 0.6315, 0.3774, 0.4031], ["As", 0.8902, 0.1114, 0.4034], ["As", 0.6159, 0.8767, 0.4026], ["As", 0.8786, 0.6257, 0.4036], ["Al", 0.0069, 0.2505, 0.361], ["Ga", 0.2469, 0.0029, 0.3604], ["Al", 0.9993, 0.7509, 0.3582], ["Ga", 0.2533, 0.499, 0.3589], ["Al", 0.5003, 0.2492, 0.3601], ["Ga", 0.7487, 0.9992, 0.3593], ["Al", 0.497, 0.7426, 0.3597], ["Ga", 0.7527, 0.5033, 0.3587], ["As", 0.1246, 0.125, 0.3145], ["As", 0.3754, 0.375, 0.3145], ["As", 0.1246, 0.625, 0.3145], ["As", 0.3754, 0.875, 0.3145], ["As", 0.6246, 0.125, 0.3145], ["As", 0.8754, 0.375, 0.3145], ["As", 0.6246, 0.625, 0.3145], ["As", 0.8754, 0.875, 0.3145], ["Al", 0.0, 0.0, 0.2695], ["Ga", 0.25, 0.25, 0.2695], ["Al", 0.0, 0.5, 0.2695], ["Ga", 0.25, 0.75, 0.2695], ["Al", 0.5, 0.0, 0.2695], ["Ga", 0.75, 0.25, 0.2695], ["Al", 0.5, 0.5, 0.2695], ["Ga", 0.75, 0.75, 0.2695], ["As", 0.1246, 0.375, 0.2246], ["As", 0.3754, 0.125, 0.2246], ["As", 0.1246, 0.875, 0.2246], ["As", 0.3754, 0.625, 0.2246], ["As", 0.6246, 0.375, 0.2246], ["As", 0.8754, 0.125, 0.2246], ["As", 0.6246, 0.875, 0.2246], ["As", 0.8754, 0.625, 0.2246], ["Al", 0.0, 0.25, 0.1797], ["Ga", 0.25, 0.0, 0.1797], ["Al", 0.0, 0.75, 0.1797], ["Ga", 0.25, 0.5, 0.1797], ["Al", 0.5, 0.25, 0.1797], ["Ga", 0.75, 0.0, 0.1797], ["Al", 0.5, 0.75, 0.1797], ["Ga", 0.75, 0.5, 0.1797], ["As", 0.1246, 0.125, 0.1348], ["As", 0.3754, 0.375, 0.1348], ["As", 0.1246, 0.625, 0.1348], ["As", 0.3754, 0.875, 0.1348], ["As", 0.6246, 0.125, 0.1348], ["As", 0.8754, 0.375, 0.1348], ["As", 0.6246, 0.625, 0.1348], ["As", 0.8754, 0.875, 0.1348], ["Al", 0.9989, 0.9978, 0.0859], ["Ga", 0.253, 0.2419, 0.0924], ["Al", 0.994, 0.503, 0.0882], ["Ga", 0.2494, 0.7508, 0.0879], ["Al", 0.501, 0.9949, 0.0903], ["Ga", 0.7589, 0.2479, 0.0881], ["Al", 0.4994, 0.5001, 0.0925], ["Ga", 0.7538, 0.7507, 0.0883], ["As", 0.1115, 0.3527, 0.0505], ["As", 0.3752, 0.1194, 0.0475], ["As", 0.1269, 0.8699, 0.0392], ["As", 0.3738, 0.6154, 0.0458], ["As", 0.625, 0.3788, 0.051], ["As", 0.8776, 0.1241, 0.038], ["As", 0.6231, 0.8717, 0.0452], ["As", 0.8731, 0.6294, 0.0391], ["Al", 0.0346, 0.2225, 0.9916], ["Ga", 0.2426, 0.0175, 0.9982], ["Al", 0.0013, 0.7503, 0.9894], ["Ga", 0.2699, 0.446, 0.0156], ["Al", 0.5091, 0.2467, 0.0077], ["Ga", 0.7039, 0.0355, 0.0003], ["Al", 0.5163, 0.7257, 0.0017], ["Ga", 0.7167, 0.5145, 0.0013], ["Ti", 0.7345, 0.3955, 0.6326], ["O", 0.5982, 0.5615, 0.8471], ["O", 0.5052, 0.4641, 0.9166], ["O", 0.2024, 0.4238, 0.961], ["O", 0.2065, 0.5979, 0.6488], ["O", 0.1536, 0.1382, 0.9725], ["Ti", 0.579, 0.6111, 0.9088], ["O", 0.4013, 0.8981, 0.57], ["O", 0.0138, 0.7544, 0.6607], ["B", 0.3264, 0.2168, 0.5477], ["O", 0.0517, 0.035, 0.497], ["O", 0.5315, 0.6114, 0.7589], ["O", 0.7333, 0.8152, 0.5912], ["O", 0.0409, 0.4097, 0.8894], ["O", 0.5974, 0.1443, 0.9839], ["O", 0.1457, 0.9222, 0.6608], ["B", 0.6024, 0.0404, 0.8172], ["Ti", 0.7207, 0.2887, 0.5413], ["O", 0.7722, 0.7669, 0.803], ["O", 0.5644, 0.6926, 0.6305], ["Ti", 0.7294, 0.6717, 0.6212], ["Ti", 0.4041, 0.8741, 0.9209], ["O", 0.9382, 0.8648, 0.9622], ["Ti", 0.7305, 0.4602, 0.8492], ["O", 0.3386, 0.9339, 0.8102], ["O", 0.749, 0.9575, 0.9501], ["O", 0.1253, 0.3518, 0.6274], ["O", 0.6488, 0.35, 0.6761], ["Ti", 0.1307, 0.7263, 0.7623], ["Ti", 0.1111, 0.1444, 0.5323], ["Ti", 0.9056, 0.6697, 0.6937], ["O", 0.8679, 0.8687, 0.4728], ["O", 0.8282, 0.0302, 0.6386], ["B", 0.3391, 0.996, 0.562], ["Ti", 0.6896, 0.8996, 0.8931], ["O", 0.528, 0.7641, 0.5371], ["B", 0.9527, 0.2878, 0.7648], ["B", 0.4898, 0.8776, 0.6941], ["O", 0.6055, 0.6236, 0.9733], ["O", 0.8235, 0.6295, 0.5692], ["O", 0.2251, 0.0, 0.5491], ["O", 0.7638, 0.3411, 0.888], ["O", 0.2417, 0.4513, 0.5753], ["O", 0.5309, 0.9497, 0.9038], ["O", 0.3372, 0.2635, 0.9113], ["O", 0.3488, 0.6949, 0.568], ["B", 0.6728, 0.8296, 0.8011], ["O", 0.2306, 0.2964, 0.7536], ["O", 0.1199, 0.8096, 0.6], ["O", 0.9607, 0.6796, 0.5098], ["Ti", 0.2338, 0.9688, 0.7058], ["O", 0.1316, 0.8011, 0.5129], ["O", 0.5413, 0.6116, 0.4845], ["O", 0.4338, 0.5221, 0.6256], ["Ti", 0.6818, 0.2533, 0.7698], ["O", 0.4048, 0.3761, 0.4768], ["O", 0.8339, 0.2735, 0.7556], ["O", 0.1275, 0.6385, 0.4671], ["Ti", 0.0894, 0.9012, 0.5559], ["O", 0.5823, 0.8137, 0.7739], ["Ti", 0.8743, 0.648, 0.7842], ["O", 0.6452, 0.1293, 0.4614], ["O", 0.6098, 0.0276, 0.6038], ["O", 0.9823, 0.2913, 0.9468], ["O", 0.4474, 0.706, 0.8984], ["B", 0.4708, 0.3485, 0.5135], ["B", 0.2795, 0.8472, 0.8308], ["O", 0.5818, 0.2161, 0.7257], ["O", 0.6792, 0.118, 0.8006], ["B", 0.1516, 0.2172, 0.7383], ["O", 0.8225, 0.2892, 0.4907], ["Ti", 0.4991, 0.5079, 0.801], ["Ti", 0.1261, 0.5324, 0.924], ["O", 0.8577, 0.5305, 0.8271], ["O", 0.7608, 0.3995, 0.9635], ["O", 0.9572, 0.4456, 0.4854], ["Ti", 0.2396, 0.139, 0.9108], ["B", 0.534, 0.7278, 0.748], ["B", 0.8749, 0.5189, 0.5699], ["O", 0.5108, 0.0112, 0.4982], ["O", 0.3785, 0.583, 0.8284], ["O", 0.9274, 0.8893, 0.5541], ["O", 0.1728, 0.873, 0.7446], ["O", 0.835, 0.5318, 0.6477], ["B", 0.1482, 0.587, 0.6861], ["B", 0.0919, 0.828, 0.6424], ["Ti", 0.2968, 0.6544, 0.8678], ["B", 0.9364, 0.3357, 0.4975], ["O", 0.8055, 0.423, 0.5623], ["O", 0.3904, 0.9448, 0.6922], ["B", 0.1991, 0.3507, 0.5932], ["Ti", 0.5384, 0.1609, 0.5965], ["O", 0.0308, 0.233, 0.7378], ["Ti", 0.9051, 0.1438, 0.6087], ["B", 0.5758, 0.2529, 0.685], ["O", 0.7808, 0.7512, 0.6684], ["B", 0.0728, 0.7062, 0.4982], ["O", 0.6396, 0.3841, 0.8016], ["O", 0.1031, 0.2082, 0.8918], ["O", 0.2848, 0.8312, 0.8743], ["O", 0.6386, 0.5183, 0.6105], ["O", 0.8213, 0.5857, 0.7368], ["Ti", 0.9919, 0.437, 0.6374], ["Ti", 0.703, 0.9276, 0.6351], ["B", 0.859, 0.9117, 0.9359], ["O", 0.2278, 0.2431, 0.5758], ["Ti", 0.8422, 0.7735, 0.5337], ["O", 0.6512, 0.2881, 0.5964], ["Ti", 0.0599, 0.471, 0.8292], ["O", 0.5122, 0.2023, 0.653], ["O", 0.204, 0.4226, 0.8133], ["O", 0.8878, 0.3043, 0.6353], ["O", 0.4259, 0.8168, 0.9723], ["B", 0.3786, 0.0304, 0.8331], ["O", 0.268, 0.1956, 0.5067], ["O", 0.3048, 0.081, 0.861], ["O", 0.0218, 0.2679, 0.5159], ["O", 0.3587, 0.8478, 0.4623], ["O", 0.133, 0.601, 0.8693], ["O", 0.5847, 0.3848, 0.5093], ["O", 0.6102, 0.1621, 0.5348], ["O", 0.2938, 0.5535, 0.9148], ["O", 0.9878, 0.3525, 0.7985], ["Ti", 0.2997, 0.5788, 0.6031], ["B", 0.2761, 0.3703, 0.7836], ["Ti", 0.3666, 0.4054, 0.9342], ["O", 0.1942, 0.6305, 0.7226], ["O", 0.2974, 0.9959, 0.9412], ["O", 0.4824, 0.7656, 0.7118], ["O", 0.4894, 0.0718, 0.8241], ["O", 0.3878, 0.1086, 0.5679], ["O", 0.739, 0.5331, 0.9061], ["B", 0.0387, 0.298, 0.9095], ["O", 0.0372, 0.5327, 0.6857], ["O", 0.4051, 0.3573, 0.9895], ["O", 0.3941, 0.3932, 0.7825], ["B", 0.5853, 0.7002, 0.5071], ["O", 0.0397, 0.0857, 0.5826], ["O", 0.857, 0.9106, 0.8928], ["B", 0.5906, 0.0985, 0.4978], ["O", 0.0414, 0.6061, 0.7941], ["O", 0.2278, 0.7531, 0.8112], ["B", 0.7567, 0.4182, 0.9221], ["O", 0.4229, 0.2982, 0.5483], ["O", 0.8263, 0.1749, 0.5631], ["O", 0.702, 0.7368, 0.4985], ["O", 0.9679, 0.746, 0.7428], ["B", 0.424, 0.7845, 0.5574], ["O", 0.6733, 0.7519, 0.8986], ["O", 0.6542, 0.9288, 0.8292], ["O", 0.5957, 0.9155, 0.6776], ["O", 0.0652, 0.6422, 0.9576], ["O", 0.1954, 0.1188, 0.719], ["B", 0.5383, 0.5779, 0.6239], ["O", 0.9876, 0.5029, 0.5847]]}, "structure_after_r2scan": {"lattice_angstrom": [[11.347, 0.0, 0.0], [0.0, 11.347, 0.0], [0.0, 0.0, 31.575]], "sites_fractional": [["Al", 0.9763, 0.977, 0.4546], ["Ga", 0.283, 0.2734, 0.4512], ["Al", 0.0275, 0.5309, 0.4462], ["Ga", 0.2641, 0.7568, 0.4376], ["Al", 0.4571, 0.965, 0.4529], ["Ga", 0.7447, 0.2405, 0.4388], ["Al", 0.5091, 0.4981, 0.4571], ["Ga", 0.7591, 0.7777, 0.4399], ["As", 0.1343, 0.3781, 0.4072], ["As", 0.3778, 0.1252, 0.4067], ["As", 0.1171, 0.88, 0.4044], ["As", 0.3834, 0.6117, 0.4032], ["As", 0.6254, 0.3849, 0.404], ["As", 0.8873, 0.1202, 0.4044], ["As", 0.6121, 0.8842, 0.4032], ["As", 0.8763, 0.6292, 0.4032], ["Al", 0.007, 0.2524, 0.3602], ["Ga", 0.2478, 0.0047, 0.3601], ["Al", 0.0009, 0.7527, 0.3581], ["Ga", 0.2531, 0.5001, 0.3583], ["Al", 0.5008, 0.2512, 0.3601], ["Ga", 0.7496, 0.0015, 0.3592], ["Al", 0.4995, 0.7468, 0.3591], ["Ga", 0.7519, 0.5032, 0.3583], ["As", 0.1246, 0.125, 0.3145], ["As", 0.3754, 0.375, 0.3145], ["As", 0.1246, 0.625, 0.3145], ["As", 0.3754, 0.875, 0.3145], ["As", 0.6246, 0.125, 0.3145], ["As", 0.8754, 0.375, 0.3145], ["As", 0.6246, 0.625, 0.3145], ["As", 0.8754, 0.875, 0.3145], ["Al", 0.0, 0.0, 0.2695], ["Ga", 0.25, 0.25, 0.2695], ["Al", 0.0, 0.5, 0.2695], ["Ga", 0.25, 0.75, 0.2695], ["Al", 0.5, 0.0, 0.2695], ["Ga", 0.75, 0.25, 0.2695], ["Al", 0.5, 0.5, 0.2695], ["Ga", 0.75, 0.75, 0.2695], ["As", 0.1246, 0.375, 0.2246], ["As", 0.3754, 0.125, 0.2246], ["As", 0.1246, 0.875, 0.2246], ["As", 0.3754, 0.625, 0.2246], ["As", 0.6246, 0.375, 0.2246], ["As", 0.8754, 0.125, 0.2246], ["As", 0.6246, 0.875, 0.2246], ["As", 0.8754, 0.625, 0.2246], ["Al", 0.0, 0.25, 0.1797], ["Ga", 0.25, 0.0, 0.1797], ["Al", 0.0, 0.75, 0.1797], ["Ga", 0.25, 0.5, 0.1797], ["Al", 0.5, 0.25, 0.1797], ["Ga", 0.75, 0.0, 0.1797], ["Al", 0.5, 0.75, 0.1797], ["Ga", 0.75, 0.5, 0.1797], ["As", 0.1246, 0.125, 0.1348], ["As", 0.3754, 0.375, 0.1348], ["As", 0.1246, 0.625, 0.1348], ["As", 0.3754, 0.875, 0.1348], ["As", 0.6246, 0.125, 0.1348], ["As", 0.8754, 0.375, 0.1348], ["As", 0.6246, 0.625, 0.1348], ["As", 0.8754, 0.875, 0.1348], ["Al", 0.9979, 0.9985, 0.0856], ["Ga", 0.2518, 0.2431, 0.0923], ["Al", 0.995, 0.5025, 0.088], ["Ga", 0.248, 0.7528, 0.0891], ["Al", 0.4995, 0.9963, 0.0902], ["Ga", 0.7588, 0.2484, 0.0884], ["Al", 0.5008, 0.4999, 0.093], ["Ga", 0.7545, 0.7503, 0.0889], ["As", 0.1171, 0.3585, 0.0492], ["As", 0.3724, 0.1199, 0.0468], ["As", 0.1242, 0.8683, 0.0395], ["As", 0.3789, 0.623, 0.0482], ["As", 0.6251, 0.3784, 0.0507], ["As", 0.8778, 0.1274, 0.0374], ["As", 0.6265, 0.8749, 0.0462], ["As", 0.8732, 0.6292, 0.0392], ["Al", 0.0349, 0.2295, 0.9926], ["Ga", 0.2369, 0.0169, 0.9992], ["Al", 0.9979, 0.7507, 0.9894], ["Ga", 0.2796, 0.4567, 0.0176], ["Al", 0.5057, 0.2488, 0.0075], ["Ga", 0.7024, 0.038, 0.0011], ["Al", 0.5176, 0.7322, 0.0036], ["Ga", 0.7171, 0.5156, 0.0018], ["Ti", 0.721, 0.4288, 0.6301], ["O", 0.5891, 0.5651, 0.8483], ["O", 0.5075, 0.463, 0.9195], ["O", 0.2239, 0.4657, 0.9619], ["O", 0.1941, 0.6243, 0.6466], ["O", 0.1471, 0.1371, 0.9728], ["Ti", 0.5707, 0.6125, 0.9124], ["O", 0.3994, 0.9193, 0.5695], ["O", 0.0017, 0.7775, 0.6597], ["B", 0.3146, 0.2362, 0.5474], ["O", 0.049, 0.0322, 0.5002], ["O", 0.5493, 0.6358, 0.7564], ["O", 0.7224, 0.8551, 0.5958], ["O", 0.0413, 0.42, 0.8872], ["O", 0.597, 0.1471, 0.9846], ["O", 0.1283, 0.9485, 0.6596], ["B", 0.5953, 0.0573, 0.8171], ["Ti", 0.7085, 0.3179, 0.5394], ["O", 0.7692, 0.7855, 0.8047], ["O", 0.552, 0.7301, 0.6305], ["Ti", 0.7184, 0.7102, 0.6209], ["Ti", 0.3964, 0.8735, 0.922], ["O", 0.9289, 0.8643, 0.9634], ["Ti", 0.7278, 0.4724, 0.8484], ["O", 0.3361, 0.9417, 0.8104], ["O", 0.7394, 0.9552, 0.9506], ["O", 0.1133, 0.3787, 0.6255], ["O", 0.6378, 0.3836, 0.6742], ["Ti", 0.1196, 0.7521, 0.7603], ["Ti", 0.1009, 0.1568, 0.5328], ["Ti", 0.8936, 0.6899, 0.6926], ["O", 0.8663, 0.8757, 0.4712], ["O", 0.8169, 0.0671, 0.6416], ["B", 0.3325, 0.015, 0.5631], ["Ti", 0.6785, 0.904, 0.8934], ["O", 0.5272, 0.7843, 0.5363], ["B", 0.9524, 0.3081, 0.7645], ["B", 0.4806, 0.9006, 0.6937], ["O", 0.6041, 0.6288, 0.9742], ["O", 0.8145, 0.6629, 0.5689], ["O", 0.2164, 0.0151, 0.5523], ["O", 0.7672, 0.3533, 0.8862], ["O", 0.2377, 0.4747, 0.5754], ["O", 0.5204, 0.953, 0.9038], ["O", 0.3357, 0.2527, 0.9186], ["O", 0.3457, 0.717, 0.5662], ["B", 0.6731, 0.8522, 0.8005], ["O", 0.2325, 0.3143, 0.7565], ["O", 0.1166, 0.8279, 0.6002], ["O", 0.961, 0.688, 0.5076], ["Ti", 0.2223, 0.9922, 0.7033], ["O", 0.1393, 0.7976, 0.5129], ["O", 0.5309, 0.6271, 0.4851], ["O", 0.4235, 0.5577, 0.6287], ["Ti", 0.68, 0.2712, 0.7677], ["O", 0.3954, 0.39, 0.4759], ["O", 0.8343, 0.2889, 0.7557], ["O", 0.1291, 0.6385, 0.4663], ["Ti", 0.0904, 0.904, 0.5516], ["O", 0.5882, 0.841, 0.7708], ["Ti", 0.8684, 0.6669, 0.7836], ["O", 0.6498, 0.1325, 0.4635], ["O", 0.5973, 0.0645, 0.6045], ["O", 0.9979, 0.3148, 0.9489], ["O", 0.426, 0.6936, 0.9038], ["B", 0.46, 0.3674, 0.5128], ["B", 0.2741, 0.8551, 0.8301], ["O", 0.5785, 0.2443, 0.7233], ["O", 0.6679, 0.1373, 0.7992], ["B", 0.1526, 0.2412, 0.7381], ["O", 0.8105, 0.3129, 0.4903], ["Ti", 0.502, 0.5346, 0.7981], ["Ti", 0.1246, 0.5391, 0.9212], ["O", 0.853, 0.5503, 0.8272], ["O", 0.7635, 0.4051, 0.9624], ["O", 0.9583, 0.4578, 0.4865], ["Ti", 0.2312, 0.1369, 0.9127], ["B", 0.5403, 0.7523, 0.746], ["B", 0.862, 0.5502, 0.5687], ["O", 0.5, 0.0331, 0.4995], ["O", 0.3879, 0.6281, 0.8198], ["O", 0.9275, 0.8978, 0.554], ["O", 0.1645, 0.8993, 0.7435], ["O", 0.8277, 0.5622, 0.6467], ["B", 0.1383, 0.6135, 0.6843], ["B", 0.0802, 0.8509, 0.6412], ["Ti", 0.2947, 0.6537, 0.864], ["B", 0.9291, 0.348, 0.4954], ["O", 0.7895, 0.4558, 0.5618], ["O", 0.3771, 0.9608, 0.6899], ["B", 0.1895, 0.3749, 0.5921], ["Ti", 0.5237, 0.1956, 0.5953], ["O", 0.0323, 0.259, 0.7369], ["Ti", 0.8944, 0.1771, 0.6095], ["B", 0.5661, 0.2856, 0.6831], ["O", 0.7675, 0.7724, 0.6715], ["B", 0.0756, 0.7067, 0.4967], ["O", 0.6429, 0.4014, 0.7991], ["O", 0.1001, 0.2163, 0.8924], ["O", 0.2861, 0.8308, 0.8728], ["O", 0.6271, 0.5562, 0.6107], ["O", 0.817, 0.6019, 0.7364], ["Ti", 0.9808, 0.4659, 0.6357], ["Ti", 0.6903, 0.9681, 0.6365], ["B", 0.8492, 0.9086, 0.9366], ["O", 0.2161, 0.2666, 0.5749], ["Ti", 0.8461, 0.7897, 0.527], ["O", 0.6369, 0.322, 0.5949], ["Ti", 0.0547, 0.4945, 0.8279], ["O", 0.4981, 0.2385, 0.6517], ["O", 0.2025, 0.4593, 0.8104], ["O", 0.8741, 0.3371, 0.6349], ["O", 0.4286, 0.8231, 0.9736], ["B", 0.3732, 0.0372, 0.8342], ["O", 0.2583, 0.2092, 0.5071], ["O", 0.2981, 0.0824, 0.8628], ["O", 0.0093, 0.2689, 0.5104], ["O", 0.3604, 0.8555, 0.4653], ["O", 0.1232, 0.6225, 0.8699], ["O", 0.5732, 0.4064, 0.5095], ["O", 0.6011, 0.1883, 0.534], ["O", 0.2886, 0.5128, 0.8943], ["O", 0.9857, 0.3713, 0.7989], ["Ti", 0.2918, 0.6056, 0.6021], ["B", 0.2756, 0.3981, 0.7834], ["Ti", 0.365, 0.404, 0.9332], ["O", 0.1847, 0.6569, 0.7207], ["O", 0.2864, 0.9903, 0.9418], ["O", 0.4778, 0.7894, 0.712], ["O", 0.4825, 0.0838, 0.8256], ["O", 0.3757, 0.1298, 0.5692], ["O", 0.7327, 0.5418, 0.9064], ["B", 0.042, 0.3101, 0.9094], ["O", 0.0289, 0.5562, 0.685], ["O", 0.4037, 0.3622, 0.9907], ["O", 0.3938, 0.4197, 0.7831], ["B", 0.5801, 0.7157, 0.5061], ["O", 0.0278, 0.1214, 0.5837], ["O", 0.8468, 0.9072, 0.8935], ["B", 0.5847, 0.1156, 0.4987], ["O", 0.0335, 0.6261, 0.7926], ["O", 0.2105, 0.7703, 0.8099], ["B", 0.7566, 0.4272, 0.9212], ["O", 0.4125, 0.3174, 0.5481], ["O", 0.8128, 0.2068, 0.5648], ["O", 0.6975, 0.7477, 0.4969], ["O", 0.9567, 0.7688, 0.7426], ["B", 0.4223, 0.8062, 0.556], ["O", 0.6538, 0.7568, 0.8967], ["O", 0.6513, 0.9479, 0.8294], ["O", 0.5858, 0.9473, 0.6797], ["O", 0.064, 0.6464, 0.956], ["O", 0.1946, 0.1439, 0.7177], ["B", 0.527, 0.6152, 0.6246], ["O", 0.975, 0.5312, 0.5831]]}, "definitions": "The barrier for holes is the channel's valence edge less the insulator's, and that for electrons is the insulator's conduction edge less the channel's. By our own rule, the glass's valence edge passes over one filled level for every 20 anions, which in oxides usually puts it 0.2 to 0.7 eV under the highest, and with nitrogen can put it further. Its conduction edge passes over up to as many empty levels that are spread over fewer than ten atoms.", "run_times": ["r²SCAN and HSE06 on the channel's crystal in our DFT code (8 atoms): 41 s on 16 vCPUs (AMD EPYC).", "melt, quench and vibrations of the glass with PET-MAD, 6 runs (110 atoms): 1,914 to 2,860 s each on 4 vCPUs (AMD EPYC).", "r²SCAN relaxation of the glass in our DFT code, 6 runs (110 atoms): 242 to 987 s each on 16 vCPUs (AMD EPYC, Intel Xeon).", "levels of the glass in our DFT code, once with HSE06 and twice with dielectric-dependent PBE0, 6 runs (110 atoms): 272 to 730 s each on 16 vCPUs (AMD EPYC, Intel Xeon).", "melt and quench of the insulator on the channel with PET-MAD, 10 runs (243 atoms): 1,064 to 1,293 s each on 16 vCPUs (AMD EPYC).", "r²SCAN relaxation of the stack in our DFT code, 10 runs (243 atoms): 284 to 983 s each on 16 vCPUs (Intel Xeon)."]}